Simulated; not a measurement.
{"formula": "AgAs3O8", "space_group": "C2/m", "property": "infrared spectrum", "method": {"name": "r²SCAN, from the harmonic vibrations at Γ and the Born charges", "program": "dft", "known_error": "In our tests of r²SCAN on 200 measured infrared and Raman lines of 41 crystals, half of the frequencies were within 1.6% and nine in ten within 7%, soft ones worst, but no intensity was compared with a measurement."}, "notes": ["By symmetry, the optical modes are 9Ag + 6Bg, seen in Raman spectra alone; and 7Au + 11Bu, seen in infrared spectra alone.", "Only a few kinds of bond are examined in naming a mode's motion, so it may also stretch others.", "The lines are at their harmonic, transverse frequencies. Stability away from Γ wasn't calculated. Intensities are areas, averaged over directions and for a mole of the formula as it's written. A relative one has the largest as 100, and is null where symmetry forbids the line. Brackets give the direction of the field that is absorbed. Only the main shares of the kinetic energy are given.", "The remaining notes are on the crystal's structure and ground state.", "r²SCAN puts Cu's and Ag's filled d levels too high, so such a compound's gap is typically 0.8 to 1.5 eV too narrow, and can close."], "values": {"infrared_active_lines": 18, "strongest_line_cm-1": 713, "its_intensity_km_per_mol": 1930, "total_intensity_km_per_mol": 7644, "highest_polar_longitudinal_frequency_cm-1": 970, "lines": [{"frequency_cm-1": 30, "symmetry": "Au (∥ b)", "relative_intensity": 0, "raman_active": false, "kinetic_energy": "Ag 76%"}, {"frequency_cm-1": 62, "symmetry": "Bg", "relative_intensity": null, "raman_active": true, "kinetic_energy": "O 97%"}, {"frequency_cm-1": 68, "symmetry": "Bu (⊥ b)", "relative_intensity": 1, "raman_active": false, "kinetic_energy": "Ag 76%, As 16%"}, {"frequency_cm-1": 123, "symmetry": "Bu (⊥ b)", "relative_intensity": 2, "raman_active": false, "kinetic_energy": "Ag 63%, O 20%, As 17%"}, {"frequency_cm-1": 144, "symmetry": "Ag", "relative_intensity": null, "raman_active": true, "kinetic_energy": "As 54%, O 46%"}, {"frequency_cm-1": 151, "symmetry": "Au (∥ b)", "relative_intensity": 3, "raman_active": false, "kinetic_energy": "O 92%"}, {"frequency_cm-1": 163, "symmetry": "Bg", "relative_intensity": null, "raman_active": true, "kinetic_energy": "O 56%, As 44%"}, {"frequency_cm-1": 206, "symmetry": "Ag", "relative_intensity": null, "raman_active": true, "kinetic_energy": "O 50%, As 50%"}, {"frequency_cm-1": 233, "symmetry": "Au (∥ b)", "relative_intensity": 1, "raman_active": false, "kinetic_energy": "O 99%"}, {"frequency_cm-1": 241, "symmetry": "Bu (⊥ b)", "relative_intensity": 0, "raman_active": false, "kinetic_energy": "O 56%, As 37%"}, {"frequency_cm-1": 261, "symmetry": "Bg", "relative_intensity": null, "raman_active": true, "kinetic_energy": "O 81%, As 19%"}, {"frequency_cm-1": 273, "symmetry": "Au (∥ b)", "relative_intensity": 54, "raman_active": false, "kinetic_energy": "O 73%, As 27%"}, {"frequency_cm-1": 298, "symmetry": "Bu (⊥ b)", "relative_intensity": 24, "raman_active": false, "kinetic_energy": "As 58%, O 37%"}, {"frequency_cm-1": 309, "symmetry": "Ag", "relative_intensity": null, "raman_active": true, "kinetic_energy": "O 60%, As 40%"}, {"frequency_cm-1": 316, "symmetry": "Bu (⊥ b)", "relative_intensity": 13, "raman_active": false, "kinetic_energy": "O 77%, As 21%"}, {"frequency_cm-1": 360, "symmetry": "Bu (⊥ b)", "relative_intensity": 4, "raman_active": false, "kinetic_energy": "As 57%, O 43%"}, {"frequency_cm-1": 365, "symmetry": "Au (∥ b)", "relative_intensity": 2, "raman_active": false, "kinetic_energy": "As 73%, O 27%"}, {"frequency_cm-1": 371, "symmetry": "Ag", "relative_intensity": null, "raman_active": true, "kinetic_energy": "O 89%"}, {"frequency_cm-1": 394, "symmetry": "Bg", "relative_intensity": null, "raman_active": true, "kinetic_energy": "O 77%, As 23%"}, {"frequency_cm-1": 432, "symmetry": "Ag", "relative_intensity": null, "raman_active": true, "kinetic_energy": "O 94%"}, {"frequency_cm-1": 463, "symmetry": "Bg", "relative_intensity": null, "raman_active": true, "kinetic_energy": "O 100%"}, {"frequency_cm-1": 476, "symmetry": "Bu (⊥ b)", "relative_intensity": 29, "raman_active": false, "kinetic_energy": "O 64%, As 36%", "motion": "stretches As–O"}, {"frequency_cm-1": 486, "symmetry": "Au (∥ b)", "relative_intensity": 0, "raman_active": false, "kinetic_energy": "O 82%, As 18%", "motion": "stretches As–O"}, {"frequency_cm-1": 564, "symmetry": "Bu (⊥ b)", "relative_intensity": 34, "raman_active": false, "kinetic_energy": "O 70%, As 30%", "motion": "stretches As–O"}, {"frequency_cm-1": 567, "symmetry": "Ag", "relative_intensity": null, "raman_active": true, "kinetic_energy": "O 92%"}, {"frequency_cm-1": 687, "symmetry": "Bg", "relative_intensity": null, "raman_active": true, "kinetic_energy": "O 89%", "motion": "stretches As–O"}, {"frequency_cm-1": 713, "symmetry": "Au (∥ b)", "relative_intensity": 100, "raman_active": false, "kinetic_energy": "O 88%", "motion": "stretches As–O"}, {"frequency_cm-1": 736, "symmetry": "Ag", "relative_intensity": null, "raman_active": true, "kinetic_energy": "O 90%", "motion": "stretches As–O"}, {"frequency_cm-1": 794, "symmetry": "Bu (⊥ b)", "relative_intensity": 69, "raman_active": false, "kinetic_energy": "O 92%", "motion": "stretches As–O"}, {"frequency_cm-1": 858, "symmetry": "Bu (⊥ b)", "relative_intensity": 35, "raman_active": false, "kinetic_energy": "O 94%", "motion": "stretches As–O"}, {"frequency_cm-1": 881, "symmetry": "Ag", "relative_intensity": null, "raman_active": true, "kinetic_energy": "O 99%", "motion": "stretches As–O"}, {"frequency_cm-1": 939, "symmetry": "Bu (⊥ b)", "relative_intensity": 23, "raman_active": false, "kinetic_energy": "O 83%, As 17%", "motion": "stretches As–O"}, {"frequency_cm-1": 963, "symmetry": "Ag", "relative_intensity": null, "raman_active": true, "kinetic_energy": "O 79%, As 21%", "motion": "stretches As–O"}]}, "structure": {"cell": {"a": 7.931, "b": 5.252, "c": 7.601, "beta": 88.77}, "sites": [["Ag", "2a", 0, 0, 0], ["As", "2c", 0, 0, 0.5], ["As", "4i", 0.3499, 0, 0.7033], ["O", "4i", 0.2261, 0, 0.5208], ["O", "4i", 0.2708, 0, 0.9022], ["O", "8j", 0.0173, 0.2414, 0.3249]], "relaxed_in": "r²SCAN", "starting_structure": "a calculated one from the Open Quantum Materials Database"}, "ground_state": {"method": "r²SCAN", "program": "dft", "energy_above_hull_meV_per_atom": 39, "magnetic_order": "none"}, "notes_on_the_results": {"notes": ["The Born charges, as means over directions and each element's atoms, are 1.32 for Ag, 4.14 for As and −1.72 for O. A line's dipole needn't follow from the mean Born charges, since their principal values run from 1.00 to 1.67 for Ag, from 3.33 to 5.69 for As and from −3.35 to −1.05 for O."]}, "run_times": {"this_property": ["r²SCAN DFPT Γ-point phonons, permittivity and Born charges with their ground state (12 atoms, 128 k-points, further k-points of its own for the field's response): 76 s on 16 vCPUs (AMD EPYC)."]}}